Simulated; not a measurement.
{"material": "amorphous Zn₅₄In₄₆ oxide", "nominal_atomic_percent": {"In": 20.63, "O": 55.16, "Zn": 24.22}, "how_its_cells_were_made": "The learned potential PET-MAD-S 1.6 cooled 6 melts of about 97 atoms (starting temperature 2900 to 3100 K) at 63 to 610 K/ps, with its pressure corrected to DFT's, to 45% of their starting temperature, and then to 300 K in a few ps. VASP, in r²SCAN+rVV10 without spin, then relaxed each glass's atoms and volume at 0 K. Springs kept the hot anions from pairing. So fast a quench leaves more disorder than a real glass has, and the composition may really crystallise or unmix.", "cell": "Number 4 of 6. One cell's values scatter about the glass's.", "atoms_in_the_cell": {"In": 20, "O": 53, "Zn": 23}, "structure": {"method": "A learned potential's quench, last relaxed in r²SCAN+rVV10 by our DFT code.", "cubic_cell_side_angstrom": 10.67, "positions_angstrom": {"In": [[6.3, 9.96, 3.5], [3.93, 10.51, 6.67], [4.26, 2.22, 4.01], [9.82, 4.03, 5.0], [5.83, 7.79, 6.08], [3.7, 6.28, 7.78], [6.98, 1.78, 6.47], [8.33, 8.42, 1.06], [1.04, 4.32, 7.75], [2.52, 5.53, 4.53], [7.43, 10.08, 8.82], [10.24, 3.34, 0.46], [3.34, 8.6, 4.09], [5.11, 7.65, 0.55], [3.59, 10.56, 1.42], [0.21, 8.79, 4.07], [5.23, 5.6, 2.88], [2.77, 5.14, 0.03], [2.24, 1.66, 9.71], [0.2, 6.95, 9.55]], "O": [[7.95, 10.17, 2.2], [5.49, 2.88, 7.93], [2.67, 3.38, 8.72], [10.18, 3.31, 9.04], [8.56, 0.6, 7.41], [6.83, 1.19, 10.26], [1.93, 5.95, 8.91], [5.2, 1.0, 2.62], [7.49, 0.44, 4.86], [9.04, 9.91, 10.25], [2.78, 4.86, 6.48], [5.98, 2.94, 4.96], [4.06, 8.28, 7.44], [10.1, 5.82, 7.85], [1.66, 7.37, 4.41], [9.64, 7.7, 2.69], [0.73, 0.7, 8.38], [3.36, 1.75, 5.83], [9.9, 1.54, 1.35], [0.41, 2.84, 6.23], [1.99, 9.34, 2.6], [1.58, 0.27, 0.45], [1.68, 3.46, 0.65], [8.88, 2.77, 3.72], [6.92, 5.33, 4.05], [6.24, 3.9, 1.68], [2.06, 10.0, 5.69], [9.45, 6.04, 5.06], [3.66, 4.14, 3.38], [5.72, 5.87, 7.07], [4.38, 6.76, 4.56], [7.65, 8.19, 7.43], [3.7, 6.33, 1.6], [6.62, 8.55, 10.1], [1.08, 6.43, 0.79], [5.91, 0.2, 7.52], [6.76, 6.82, 1.65], [0.81, 4.63, 3.57], [1.02, 8.72, 8.83], [2.29, 1.59, 3.2], [4.56, 5.8, 9.71], [4.79, 8.98, 2.36], [10.07, 8.87, 6.04], [3.4, 8.75, 0.1], [7.41, 5.13, 9.48], [3.45, 0.25, 8.63], [8.15, 3.64, 6.6], [9.27, 4.76, 1.5], [9.01, 7.08, 10.32], [7.27, 8.34, 4.66], [4.09, 1.57, 0.19], [10.64, 0.2, 3.94], [4.88, 9.58, 5.1]], "Zn": [[5.75, 4.52, 8.83], [6.56, 4.65, 5.84], [8.71, 4.43, 8.27], [1.48, 1.17, 5.06], [1.92, 3.37, 2.57], [10.03, 1.8, 7.63], [3.74, 3.13, 7.09], [7.23, 3.48, 3.32], [5.75, 2.15, 1.03], [7.57, 5.22, 0.77], [8.16, 6.83, 3.81], [9.37, 7.13, 6.61], [8.33, 9.72, 5.93], [2.2, 7.83, 1.41], [0.79, 0.61, 2.2], [8.31, 0.75, 0.68], [0.77, 9.76, 7.14], [7.51, 7.06, 9.04], [10.56, 5.95, 2.33], [2.96, 9.06, 8.97], [8.89, 0.89, 3.52], [5.16, 1.27, 9.12], [0.2, 10.22, 9.9]]}}, "density": {"method": "The volume that VASP's r²SCAN+rVV10 gave after the learned potential's quench.", "known_error": "It was 4% from the measured density (root mean square) in 45 oxide glasses and dense films.", "g_per_cm3": 6.35}, "thermal_conductivity": {"method": "Calculated by the harmonic theory of Allen and Feldman, in r²SCAN+rVV10 without spin, by our plane-wave PAW DFT code. That relaxed the cell's atoms again at its volume, to 0.003 eV/Å, and found its force constants by perturbation theory, at 500 eV and Γ. They were interpolated to 4×4×4 wavevectors, with the long-ranged forces of the Born charges. A mode's diffusivity sums its couplings to the others by the heat flux, and we gave that sum's delta function a Gaussian's standard deviation of 1 meV, which is four spacings of the lower half of the modes. The modes have Bose–Einstein statistics, and the structure is frozen at every temperature. Anharmonicity, the long free paths of sound waves, any electrons' heat and a film's interfaces are left out.", "known_error": "It usually reads low, and it failed its check on films. For about 55 bulk oxide glasses at room temperature, it gave a median 0.8 of the measured value, and 0.65 to 1.1 for eight in ten. About a quarter of those were measured as diffusivities, which we multiplied by our own heat capacities. For 19 oxide and nitride films the median was 0.8 too, but that range was 0.5 to 1.6, and it predicted the changes between one laboratory's films no better than assuming none. In–Zn and In–Ga–Zn oxides read 0.45 to 0.75, and no oxide of Hf or Zr could be checked. Other temperatures are nearly unchecked, and the cold values can be much lower still, as Si₃N₄'s was at 100 K.", "at_300_k_w_per_m_k": 0.813, "along_x_y_and_z_at_300_k_w_per_m_k": [0.831, 0.793, 0.814], "by_temperature_w_per_m_k": {"100 K": 0.47, "150 K": 0.61, "200 K": 0.705, "250 K": 0.769, "300 K": 0.813, "400 K": 0.864, "500 K": 0.891, "600 K": 0.907}}, "dielectric_response": {"method": "Perturbation theory in r²SCAN+rVV10 by our DFT code, on a shifted 2×2×2 mesh, with the ions' part from the harmonic modes at Γ. One soft mode can dominate that part in a cell.", "known_error": "These weren't themselves checked against measurements. In 356 oxide cells both constants were a median 2% above those of a method in VASP, whose static constant erred by about 25% against measured oxides. That one was 1.6 to 1.8 times too high for five of nine films with much La or Zr, and only 0.4 to 0.6 of the four highest measured constants, those of Nb₂O₅, SrTa₂O₆, LaLuO₃ and a bismuth borate.", "electronic_dielectric_constant": 4.53, "static_dielectric_constant": 14.5, "mean_born_charges_e": {"In": 3.22, "O": -2.13, "Zn": 2.12}}, "notes_on_the_results": {"remarks": ["1 of the 6 melts showed Bragg peaks at first, and ended amorphous only when cooled again, faster."]}, "run_times": ["r²SCAN+rVV10 relaxation, perturbation theory with a field and Allen–Feldman sums in our DFT code (96 atoms): 605 s on 16 vCPUs (AMD EPYC)."]}